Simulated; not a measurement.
{"series": "V in place of Al at the dislocations of AlN", "what_changes": "the dislocation", "about": "These values are gathered from the members' own records, and the series may have further members that aren't given here. A pair of members is compared in the methods that have both. The methods disagree on it if two put it in opposite orders, each by more than any stated margin, and it's otherwise too close to tell if one is within that margin. Signs are counted likewise. A percentage is null where the mean size is within the margin. Agreement between methods doesn't show that they're right.", "quantities": [{"quantity": "the binding energy at the best place found, with the Fermi level at mid-gap unless a note says otherwise, in eV (positive for attraction)", "methods_and_checks": ["Plane-wave PAW DFT, on periodic arrays of dislocations 1 to 4 nm apart. r²SCAN relaxed the structures, and the other methods are single points. This kind of calculation missed its small check against measurements. In Si, r²SCAN binds neutral O 44% and neutral B 90% more strongly than measured, and neutral Au 53% more weakly, though measurements average over sites. A weaker check of sites, mostly against images of nitride alloys, passed with 9 of 10: in eight cases in GaN, AlN and diamond (four from one experiment) r²SCAN puts the solute on the observed side of the core, as its size alone would, and in GaN it picks the dislocation that gathers more Al, but not the one that gathers more Mg. Binding energies in other hosts, and the charge levels, are unchecked."], "members": [{"member": "perfect basal screw dislocation (shuffle set)", "r²SCAN": 0.93, "HSE06": 0.85, "dielectric-dependent r²SCAN hybrid": 0.88}, {"member": "threading edge (a-type) dislocation (4 ring)", "note": "Its record lists doubts.", "r²SCAN": 1.44, "HSE06": 1.41, "dielectric-dependent r²SCAN hybrid": 1.53}, {"member": "threading screw (c-type) dislocation", "r²SCAN": 1.42, "HSE06": 1.37, "dielectric-dependent r²SCAN hybrid": 1.42}, {"member": "threading mixed (a+c) dislocation", "note": "Its record lists doubts.", "r²SCAN": 1.13, "HSE06": 1.02, "dielectric-dependent r²SCAN hybrid": 1.04}], "agreement": {"margin": 0.03, "all methods": {"on_each_member's_sign": {"agree": 4, "disagree": 0}, "on_each_pair's_order": {"agree": 5, "disagree": 0, "too_close_to_tell": 1}}, "HSE06 against r²SCAN": {"on_each_member's_sign": {"agree": 4, "disagree": 0}, "on_each_pair's_order": {"agree": 5, "disagree": 0, "too_close_to_tell": 1}, "mean_difference": -0.0675, "mean_absolute_difference_as_percent_of_the_mean_size": 5.5, "mean_absolute_difference_in_changes_between_members_as_percent_of_their_mean_size": 14.8}, "dielectric-dependent r²SCAN hybrid against r²SCAN": {"on_each_member's_sign": {"agree": 4, "disagree": 0}, "on_each_pair's_order": {"agree": 5, "disagree": 0, "too_close_to_tell": 1}, "mean_difference": -0.0125, "mean_absolute_difference_as_percent_of_the_mean_size": 4.7, "mean_absolute_difference_in_changes_between_members_as_percent_of_their_mean_size": 32.4}}}]}